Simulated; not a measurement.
{"formula": "YScO3", "space_group": "Pnma", "property": "point defect", "of": {"defect": "F on O's site", "site": ["O", "4c", 0.4433, 0.25, 0.6292]}, "method": {"name": "HSE06 supercell at one k-point, with the atoms held where r²SCAN left them after a search in PBEsol, and corrected for its size", "program": "VASP 6.6.1, with our DFT code for the band gap and the permittivities, and pydefect 0.10.1 for the correction", "known_error": "Twenty donors' levels were 0.13 eV from measured ones on average, but the eight deeper than 0.1 eV were 0.3 off and the worst 1.2."}, "notes": ["Only the nearest neighbours are listed, so longer bonds may be left out.", "The remaining notes are on the crystal's structure and ground state.", "The gap in r²SCAN is typically 20 to 30% too narrow, by our tests."], "caution": "Some of these results are doubtful; see the notes after them.", "values": {"host_band_gap_eV": 6.33, "stable_charges": null, "transition_levels": null}, "structure": {"cell": {"a": 5.712, "b": 7.911, "c": 5.421}, "sites": [["Y", "4c", 0.0631, 0.25, 0.4803], ["Sc", "4a", 0, 0, 0], ["O", "4c", 0.4433, 0.25, 0.6292], ["O", "8d", 0.1939, 0.5677, 0.691]], "relaxed_in": "r²SCAN", "starting_structure": "a calculated one from the Materials Project"}, "ground_state": {"method": "r²SCAN", "program": "our DFT code", "energy_above_hull_meV_per_atom": 15, "magnetic_order": "none"}, "notes_on_the_results": {"notes": ["Charges from +1 to −3 were calculated, in a supercell of 80 atoms whose images lie 10.8 Å apart. There, at one mean-value k-point, away from Γ, VASP relaxed 20 defect structures with PBEsol, and then, with r²SCAN, the best at each charge that the defect held. A relaxation stops, often at its first step in the second functional, once it is predicted to gain under 4 meV more in the first or 8 meV in the second, and that gain is counted. One that runs out of steps may have up to 50 meV left. The size correction (after Kumagai and Oba) uses a static permittivity of 21 to 34 by axis. Of two sites it is on the one that is lowest at a charge of +1, by 0.09 eV in PBEsol. Its other charges were started only there, and on another site its levels may differ.", "VASP then ran HSE06 on five of the defect's structures and on the perfect cell, with the atoms held. Those are the states that were stable in r²SCAN or might become so, and the hybrid hasn't tested any other charge. The valence-band top is the perfect cell's highest level, moved by r²SCAN's step from its k-point to the true top, and the gap of 6.3 eV is HSE06's by our DFT code.", "The study in r²SCAN has these doubts. A charge more negative than −1 would be unusual for this defect, and isn't counted. Its last electrons may be trapped on the host's atoms beside it. By this method an electron also traps itself in the perfect crystal, by 0.47 eV, so no more than the rest of its depth binds it to the defect. Whether a charge more negative than 0 is stable isn't known, since that turns on an energy that this method can't give. The hybrid ran only on its structures, so a level beside a charge of −3 isn't settled here either.", "As the Fermi level rises through the gap, the defect's charge seems to go from +1 to −3. (+1/−3) isn't settled: at a charge of 0, the study in r²SCAN, with self-interaction taken out, traps its electron, and the hybrid binds it less than that study does, and by under 0.6 eV if at all, on a structure from that study. Whatever that state's energy, the charges +1 and −1 cross 5.87 eV above the valence-band top and 0.46 eV below the conduction-band bottom, so the donor level is at least that deep. The charge of −3 may not be stable at all, since the state at a charge of 0 may lie lower.", "Counting from the valence-band top, the study from r²SCAN's energies, in the same gap, has (+1/0) at 5.60 eV; (0/−3) unsettled at 5.72 eV. That study's energy at a charge of 0 isn't plain r²SCAN's, whose self-interaction tends to spread a carrier. The trapped electron's energy is taken from its orbital, as calculated in the same structure without that carrier. Not all of that study's levels are settled.", "At a charge of +1, it has 2 Sc at 2.28 Å and 2 Y at 2.32 to 2.41 Å, where O had 2 Sc at 2.12 Å and 2 Y at 2.22 to 2.32 Å. At a charge of −3, it has 2 Y at 2.16 to 2.21 Å, 2 Sc at 2.31 to 2.40 Å and 2 O at 2.49 to 2.61 Å, where O had 2 Sc at 2.12 Å and 2 Y at 2.22 to 2.32 Å, and lies 0.9 Å off the site.", "With self-interaction taken out, the study in r²SCAN traps an electron 0.73 eV from the conduction-band bottom, at a charge of 0. Methods can differ by half an eV or more on such a carrier, even on one structure.", "These further numbers aren't settled. A state at a charge of 0 isn't counted, since a carrier is bound less than in r²SCAN with its self-interaction taken out. If it is counted, then by HSE06's own states, at +1, 0, −1, −2 and −3, (+1/−3) lies 0.48 eV below the conduction-band bottom, and the metastable (+1/0) lies 0.31 eV below the conduction-band bottom.", "HSE06 often makes so wide a gap too narrow, by a few tenths of an eV or, in the widest, by over 2 eV, so levels may lie further from one edge or both than is given, and one just inside the true gap may be missed."]}, "run_times": {"this_property": ["Our DFT code, r²SCAN single point (20 atoms, 36 k-points): 6 s on 4 vCPUs (AMD EPYC).", "Our DFT code, HSE06 single point with band energies (20 atoms, 24 k-points, bands at 1 k-point): 37 s on 16 vCPUs (AMD EPYC).", "Our DFT code, r²SCAN single point with band energies (20 atoms, 90 k-points, bands at 4 k-points): 14 s on 4 vCPUs (AMD EPYC).", "Our DFT code, r²SCAN DFPT Γ-point phonons, permittivity and Born charges with their ground state (20 atoms, 36 k-points, further k-points of its own for the field's response): 38 s on 16 vCPUs (AMD EPYC).", "pydefect, finite-size charge corrections, 31 runs: 2 to 4 s each on 4 vCPUs, summing to 71 s.", "Its runs, timed or not, include those on the perfect crystal, and the semilocal search for the defect's structures."]}}